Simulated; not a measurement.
{"formula": "Tl6CdI2Br6", "space_group": "Fm-3m", "property": "orbital make-up of the electronic states", "method": {"name": "r²SCAN+rVV10, with Löwdin's projections of the states", "program": "our DFT code", "known_error": "In our tests on 61 crystals, our DFT code and VASP agreed within 0.05 eV on a centre and 1 point on a share nine times in ten, but another choice of orbitals often changes a share by 10 to 60% of itself, and typically moves a centre by 0.1 eV, or by 0.3 for an early metal's d and 0.7 for a metal's p."}, "notes": ["Our DFT code projects the states on free atoms' orbitals, made orthogonal by Löwdin's method, and our own script averages over energy, so counts and shares are approximate.", "A shell's centre is the mean energy of the middle 80% of its filled states, over all its element's atoms, and its marks are the means around their 10% and 90% points. Its count includes its share of the bonds, so a formally empty shell has one too.", "In our tests against measurement (in arXiv:1505.05245 and arXiv:2007.11150), r²SCAN put the d states of Zn and Cd 1.6 to 3.2 eV too high.", "Energies are from the valence-band top, and states are counted down to −17 eV. A shell may have gaps between its marks, so its centre is a mean and needn't be a level. Weight in a distant band can pull a mark far out, and the centre too.", "The shares of the highest filled and the lowest empty state are means over any states that are degenerate with them. Those within 0.3 eV can differ, since a flatter band nearby can outweigh that state.", "The rest of the states lies in shells that aren't named, such as most elements' outer s, or in no orbital, as between the atoms. Most metals' empty p shells aren't projected on, so their neighbours' counts and shares take in part of that weight.", "These states are calculated without spin–orbit coupling, which would split Br 4p, I 5p and Tl 6p.", "The remaining notes are on the crystal's structure and ground state.", "Without spin–orbit coupling, the gap in r²SCAN+rVV10 of a halide of Tl or Pb is typically about 10% too narrow.", "With spin–orbit coupling a gap in r²SCAN+rVV10 is usually too narrow, so it needn't be nearer the real one than the gap without."], "structure": {"cell": {"a": 13.351}, "sites": [["Tl", "24d", 0, 0.25, 0.25], ["Cd", "4a", 0, 0, 0], ["I", "8c", 0.25, 0.25, 0.25], ["Br", "24e", 0.2115, 0, 0]], "relaxed_in": "r²SCAN+rVV10", "starting_structure": "a calculated one, made by putting other elements into a structure from the Materials Project or the Crystallography Open Database and relaxing it with the learned potential PET-OMat"}, "values": {"filled_shells": {"Tl 6s": {"electrons_per_atom": 2.0, "centre_eV": -4.02, "lower_mark_eV": -5.2, "upper_mark_eV": -0.6}, "Tl 6p": {"electrons_per_atom": 0.8, "centre_eV": null, "lower_mark_eV": null, "upper_mark_eV": -1.3}, "Cd 4d": {"electrons_per_atom": 10.0, "centre_eV": -7.85, "lower_mark_eV": -7.9, "upper_mark_eV": -7.8}, "I 5p": {"electrons_per_atom": 5.2, "centre_eV": -1.94, "lower_mark_eV": -4.5, "upper_mark_eV": -0.4}, "Br 4p": {"electrons_per_atom": 5.5, "centre_eV": -1.99, "lower_mark_eV": -3.7, "upper_mark_eV": -1.1}}, "shares_within_0.3_eV_of_the_valence_band_top_percent": {"I 5p": 43, "Tl 6s": 32, "Br 4p": 22, "Tl 6p": 2, "the rest": 1}, "shares_within_0.3_eV_of_the_conduction_band_bottom_percent": {"Tl 6p": 82, "Br 4p": 4, "I 5p": 1, "the rest": 13}, "shares_of_the_highest_filled_state_percent": {"I 5p": 42, "Tl 6s": 35, "Br 4p": 22, "the rest": 1}, "shares_of_the_lowest_empty_state_percent": {"Tl 6p": 86, "Br 4p": 2, "the rest": 12}}, "ground_state": {"method": "r²SCAN+rVV10", "program": "our DFT code", "energy_above_hull_meV_per_atom": 73, "magnetic_order": "none"}, "notes_on_the_results": {"notes": ["Part of Tl 6p lies far down, among the s bands, which pull its lower mark down to −13.6 eV, and can pull its centre too, which comes out at −3.92 eV, so neither is given as a value."]}, "run_times": {"this_property": ["Our DFT code, r²SCAN+rVV10 single point with density of states (15 atoms, 4×4×4 k-mesh, 8×8×8 k-mesh for the density of states): 24 s on 16 vCPUs (Intel Xeon)."]}}